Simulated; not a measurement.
{"material": "amorphous Al₀.₇Y₀.₃O₁.₅ on SiGe", "family": "amorphous insulators on silicon, germanium and other cubic channels", "design": {"channel": "SiGe", "host": "Al", "guest": "Y", "share": 0.3, "nitrogen": 0}, "what": "one periodic stack of amorphous Al₀.₇Y₀.₃O₁.₅ and SiGe(001), with two interfaces", "formula": "Al38Y16Ge44O97Si44", "method": "A stack is periodic, with two abrupt interfaces on SiGe(001), and has no native oxide, interlayer, hydrogen or fixed charge. The insulator has just enough extra anions to take the electrons of the faces' cut bonds. The channel is an unstrained, ordered cell of eight atoms, and not a random alloy. The insulator was melted and quenched between the faces by the learned potential PET-MAD, with every mass set to 25 u, under restraints that keep the channel whole, its back bonds free of anions, the anions apart and the film unpolarised. Then r²SCAN relaxed it for up to about eight steps at one k-point, with the channel's inner planes held, and lined up the two sides by the potentials at their atoms. The insulator's edges are medians over 6 cells of the glass alone, which PET-MAD quenched and r²SCAN relaxed. They are from PBE0 with 1/ε∞ of exact exchange, in one snapshot of PET-MAD's zero-point and 300 K vibrations. The channel's edges are HSE06's at r²SCAN's lattice, with the valence edge raised as spin–orbit coupling raises r²SCAN's. The code is our DFT code, but for the channel's lattice and spin–orbit shift and the glass's ε∞, which are VASP's.", "check_against_measurements": {"summary": "This method failed its check, against internal photoemission from one group on 12 channels and photoemission from seven groups on silicon. Between channels, a change in the insulator's conduction edge over the channel's valence edge was 0.68 eV off (root mean square), where 0.5 was allowed and predicting no change gives 0.70. A change of insulator was 0.69 eV off for electrons, against 0.64, and 0.87 for holes, against 0.92. Without silica, both were about twice as far off as predicting no change. Against internal photoemission, the conduction edges of insulators other than silica lay 0.5 eV too low on silicon, on average, and 0.5 eV too high on germanium. Barriers for holes were 0.7 eV too high on average, and Al₂O₃'s and HfO₂'s on silicon 0.9 to 2.3 eV too high. Nine of the alloy channels weren't compared, SiGe among them. The channel's gap, which the barrier for electrons subtracts, is unchecked, as are the density, the permittivity and the bonds.", "properties": {}}, "caveats": ["The potential feels no long-range field, and it sets where the ions near the interface end up, and so the interface's dipole. Melting eight pairs again in r²SCAN moved their mean barriers by up to 0.7 eV, and the standard errors leave that out.", "A stack has a gap if r²SCAN gives it over 0.3 eV at its one k-point. The others are averaged in, and the mean is unsound if they are the majority.", "By our own rule, a cell is partly crystallised if its cations' strongest Bragg peak is over half a perfect crystal's. Glassy ones have 0.15 to 0.4 of it, and some lie between.", "The hybrid's gaps of these glasses can miss those of real films by about 2 eV either way. Silica's is 9.9 eV against a measured 8.9 (Afanas'ev and Stesmans, 2000)."], "this_stack": {"electron_barrier_ev": 1.892, "hole_barrier_ev": 3.809, "r2scan_gap_at_one_k_point_ev": 1.199}, "mean_of_all_stacks": {"electron_barrier_ev": 2.114, "hole_barrier_ev": 3.586, "percent_with_a_gap": 90.0}, "partly_crystallised": false, "strongest_bragg_peak_of_the_cations": 0.229, "mean_atom_of_the_channel_faces": {"bonds_to_insulator_anions": 2.0, "bonds_to_insulator_cations": 0.0, "bonds_along_the_face": 0.0, "share_with_under_four_bonds": 0.0}, "largest_force_left_ev_angstrom": 0.035, "quench_ps": 13.8, "structure_from_learned_potential": {"lattice_angstrom": [[11.106, 0.0, 0.0], [0.0, 11.106, 0.0], [0.0, 0.0, 31.392]], "sites_fractional": [["Si", 0.9948, 0.9906, 0.4432], ["Ge", 0.2826, 0.2693, 0.4459], ["Si", 0.989, 0.4856, 0.4428], ["Ge", 0.2732, 0.7982, 0.4398], ["Si", 0.504, 0.9845, 0.444], ["Ge", 0.76, 0.2955, 0.4471], ["Si", 0.4803, 0.4859, 0.4379], ["Ge", 0.7818, 0.7818, 0.4406], ["Si", 0.1268, 0.3736, 0.4012], ["Ge", 0.4006, 0.1325, 0.4002], ["Si", 0.1233, 0.889, 0.3948], ["Ge", 0.3783, 0.6356, 0.399], ["Si", 0.6215, 0.3843, 0.3951], ["Ge", 0.8765, 0.1344, 0.404], ["Si", 0.6281, 0.8771, 0.397], ["Ge", 0.8892, 0.6291, 0.3983], ["Si", 0.0045, 0.2504, 0.3562], ["Ge", 0.2568, 0.014, 0.3546], ["Si", 0.0088, 0.753, 0.3532], ["Ge", 0.2464, 0.5045, 0.3558], ["Si", 0.5102, 0.2538, 0.3522], ["Ge", 0.7502, 0.0093, 0.3554], ["Si", 0.5071, 0.7514, 0.3537], ["Ge", 0.752, 0.5102, 0.3539], ["Si", 0.1223, 0.125, 0.3096], ["Ge", 0.3778, 0.375, 0.3096], ["Si", 0.1223, 0.625, 0.3096], ["Ge", 0.3778, 0.875, 0.3096], ["Si", 0.6223, 0.125, 0.3096], ["Ge", 0.8778, 0.375, 0.3096], ["Si", 0.6223, 0.625, 0.3096], ["Ge", 0.8778, 0.875, 0.3096], ["Si", 0.0027, 0.0, 0.2653], ["Ge", 0.2472, 0.25, 0.2653], ["Si", 0.0027, 0.5, 0.2653], ["Ge", 0.2472, 0.75, 0.2653], ["Si", 0.5027, 0.0, 0.2653], ["Ge", 0.7472, 0.25, 0.2653], ["Si", 0.5027, 0.5, 0.2653], ["Ge", 0.7472, 0.75, 0.2653], ["Si", 0.1223, 0.375, 0.2211], ["Ge", 0.3778, 0.125, 0.2211], ["Si", 0.1223, 0.875, 0.2211], ["Ge", 0.3778, 0.625, 0.2211], ["Si", 0.6223, 0.375, 0.2211], ["Ge", 0.8778, 0.125, 0.2211], ["Si", 0.6223, 0.875, 0.2211], ["Ge", 0.8778, 0.625, 0.2211], ["Si", 0.0027, 0.25, 0.1769], ["Ge", 0.2472, 0.0, 0.1769], ["Si", 0.0027, 0.75, 0.1769], ["Ge", 0.2472, 0.5, 0.1769], ["Si", 0.5027, 0.25, 0.1769], ["Ge", 0.7472, 0.0, 0.1769], ["Si", 0.5027, 0.75, 0.1769], ["Ge", 0.7472, 0.5, 0.1769], ["Si", 0.1223, 0.125, 0.1327], ["Ge", 0.3778, 0.375, 0.1327], ["Si", 0.1223, 0.625, 0.1327], ["Ge", 0.3778, 0.875, 0.1327], ["Si", 0.6223, 0.125, 0.1327], ["Ge", 0.8778, 0.375, 0.1327], ["Si", 0.6223, 0.625, 0.1327], ["Ge", 0.8778, 0.875, 0.1327], ["Si", 0.0043, 0.0041, 0.0886], ["Ge", 0.2468, 0.2489, 0.0867], ["Si", 0.0051, 0.4976, 0.0863], ["Ge", 0.2466, 0.7532, 0.0879], ["Si", 0.5029, 0.0026, 0.086], ["Ge", 0.7504, 0.247, 0.0868], ["Si", 0.5034, 0.5015, 0.0914], ["Ge", 0.7509, 0.7473, 0.0853], ["Si", 0.1212, 0.3715, 0.0407], ["Ge", 0.3825, 0.1322, 0.0404], ["Si", 0.1303, 0.8892, 0.0439], ["Ge", 0.3823, 0.6255, 0.0484], ["Si", 0.6196, 0.3788, 0.0473], ["Ge", 0.8903, 0.1304, 0.0419], ["Si", 0.6238, 0.879, 0.0413], ["Ge", 0.8947, 0.6266, 0.0389], ["Si", 0.0225, 0.2352, 0.9918], ["Ge", 0.238, 0.028, 0.9932], ["Si", 0.0021, 0.7835, 0.9989], ["Ge", 0.2683, 0.4917, 0.0025], ["Si", 0.4812, 0.2869, 0.0004], ["Ge", 0.7812, 0.9821, 0.9996], ["Si", 0.5177, 0.7288, 0.0031], ["Ge", 0.7319, 0.5126, 0.0005], ["Y", 0.7136, 0.4517, 0.8202], ["O", 0.5541, 0.412, 0.8801], ["O", 0.9031, 0.7528, 0.6516], ["Al", 0.4042, 0.4454, 0.7635], ["Al", 0.0766, 0.0803, 0.8562], ["O", 0.6986, 0.3188, 0.4989], ["Al", 0.9629, 0.0056, 0.6604], ["Al", 0.3373, 0.825, 0.742], ["O", 0.4516, 0.7065, 0.745], ["Al", 0.1426, 0.8906, 0.7004], ["O", 0.0641, 0.0401, 0.4849], ["Y", 0.3405, 0.3882, 0.544], ["O", 0.1015, 0.4657, 0.7743], ["O", 0.1064, 0.3557, 0.5896], ["Al", 0.5376, 0.7529, 0.7], ["Y", 0.6445, 0.5, 0.6145], ["O", 0.8916, 0.8973, 0.4629], ["O", 0.7467, 0.2786, 0.7002], ["Al", 0.8238, 0.6691, 0.6898], ["O", 0.3093, 0.8287, 0.7978], ["O", 0.2736, 0.2172, 0.4997], ["O", 0.4547, 0.741, 0.957], ["O", 0.6243, 0.0651, 0.7315], ["Al", 0.5699, 0.9224, 0.8698], ["O", 0.7531, 0.666, 0.6012], ["Y", 0.9937, 0.3011, 0.7819], ["O", 0.2962, 0.9713, 0.9446], ["O", 0.5018, 0.0726, 0.8804], ["Al", 0.7471, 0.7043, 0.5415], ["Al", 0.4343, 0.4608, 0.8447], ["Y", 0.5907, 0.6322, 0.9137], ["O", 0.5813, 0.883, 0.8108], ["O", 0.8942, 0.3858, 0.4626], ["O", 0.7664, 0.0415, 0.9487], ["Al", 0.6381, 0.1526, 0.8646], ["Al", 0.0141, 0.778, 0.9049], ["O", 0.2242, 0.5444, 0.5519], ["O", 0.112, 0.9389, 0.6492], ["Y", 0.1286, 0.5452, 0.7138], ["O", 0.2093, 0.1284, 0.5859], ["O", 0.7039, 0.0524, 0.5654], ["O", 0.8853, 0.8627, 0.9855], ["Y", 0.0967, 0.6891, 0.5279], ["Y", 0.8888, 0.3899, 0.5479], ["Al", 0.9254, 0.6817, 0.6018], ["Al", 0.584, 0.3002, 0.6912], ["O", 0.8804, 0.8321, 0.7856], ["O", 0.4377, 0.0911, 0.7846], ["O", 0.0009, 0.383, 0.6983], ["O", 0.8263, 0.4042, 0.7651], ["O", 0.7219, 0.7347, 0.4871], ["O", 0.3767, 0.057, 0.6486], ["O", 0.5819, 0.1713, 0.6582], ["Y", 0.2364, 0.105, 0.7845], ["O", 0.764, 0.3519, 0.599], ["O", 0.9515, 0.2961, 0.9523], ["O", 0.3799, 0.3828, 0.9853], ["O", 0.8717, 0.1083, 0.7637], ["Al", 0.6279, 0.345, 0.9236], ["Al", 0.1649, 0.8346, 0.8207], ["O", 0.4136, 0.5996, 0.8768], ["Al", 0.63, 0.4591, 0.5149], ["Al", 0.1496, 0.8537, 0.6054], ["Al", 0.9575, 0.5413, 0.8648], ["O", 0.4736, 0.9093, 0.72], ["O", 0.8981, 0.9716, 0.6093], ["O", 0.2356, 0.5659, 0.9561], ["Al", 0.306, 0.186, 0.6266], ["O", 0.3054, 0.8204, 0.6159], ["Al", 0.5222, 0.0367, 0.6804], ["O", 0.7519, 0.5382, 0.5357], ["O", 0.6929, 0.7584, 0.6946], ["O", 0.1118, 0.5369, 0.8624], ["O", 0.1024, 0.2066, 0.8253], ["Y", 0.788, 0.7765, 0.8482], ["Al", 0.349, 0.4083, 0.6613], ["Y", 0.7671, 0.1636, 0.6158], ["O", 0.5037, 0.3126, 0.7398], ["O", 0.5241, 0.4526, 0.5558], ["O", 0.5765, 0.014, 0.4868], ["O", 0.7298, 0.2454, 0.8982], ["O", 0.4184, 0.858, 0.8771], ["O", 0.7193, 0.0159, 0.8616], ["Al", 0.4177, 0.9358, 0.6131], ["O", 0.2161, 0.7969, 0.4915], ["Al", 0.0701, 0.2046, 0.5949], ["Al", 0.0949, 0.2523, 0.6891], ["O", 0.3733, 0.9234, 0.4572], ["O", 0.0198, 0.1641, 0.6492], ["Al", 0.836, 0.0157, 0.9007], ["O", 0.2415, 0.539, 0.6427], ["Al", 0.1326, 0.5126, 0.5966], ["O", 0.0429, 0.556, 0.4825], ["O", 0.4656, 0.6796, 0.6578], ["O", 0.7759, 0.5209, 0.6778], ["Al", 0.589, 0.9672, 0.5409], ["Al", 0.9474, 0.9686, 0.7684], ["Al", 0.7681, 0.1262, 0.7218], ["O", 0.3795, 0.3985, 0.4623], ["O", 0.6555, 0.6313, 0.8465], ["O", 0.928, 0.8968, 0.8857], ["O", 0.812, 0.0484, 0.6758], ["O", 0.6476, 0.827, 0.5582], ["O", 0.1131, 0.1936, 0.7396], ["O", 0.2434, 0.9569, 0.7343], ["O", 0.9438, 0.6393, 0.7261], ["O", 0.098, 0.7049, 0.6035], ["O", 0.9455, 0.13, 0.8851], ["Al", 0.3546, 0.9991, 0.8928], ["Al", 0.9499, 0.69, 0.7781], ["O", 0.6315, 0.2394, 0.8182], ["O", 0.1068, 0.7044, 0.791], ["Y", 0.2489, 0.0182, 0.5212], ["O", 0.5544, 0.2499, 0.9584], ["O", 0.2412, 0.2757, 0.669], ["O", 0.0802, 0.766, 0.9552], ["O", 0.1472, 0.7897, 0.8735], ["O", 0.1123, 0.9108, 0.556], ["O", 0.5304, 0.4991, 0.7961], ["Al", 0.4991, 0.2366, 0.7892], ["O", 0.0721, 0.9698, 0.8076], ["O", 0.4336, 0.9791, 0.5596], ["O", 0.6317, 0.6404, 0.9891], ["O", 0.9093, 0.6628, 0.8961], ["O", 0.3213, 0.5481, 0.8033], ["Al", 0.8896, 0.2757, 0.9015], ["O", 0.7086, 0.4678, 0.945], ["O", 0.3662, 0.3235, 0.6082], ["O", 0.8831, 0.602, 0.8175], ["O", 0.3175, 0.4655, 0.7163], ["O", 0.9037, 0.764, 0.5508], ["O", 0.5155, 0.4179, 0.663], ["O", 0.8917, 0.3955, 0.8642], ["O", 0.3831, 0.3297, 0.8105], ["O", 0.9409, 0.1829, 0.563], ["O", 0.5536, 0.9193, 0.6425], ["Al", 0.84, 0.4091, 0.7095], ["Al", 0.3126, 0.6892, 0.6503], ["Y", 0.7328, 0.8561, 0.6248], ["Y", 0.2892, 0.7153, 0.9191], ["Y", 0.4698, 0.7044, 0.8162], ["O", 0.9983, 0.9377, 0.7158], ["O", 0.6545, 0.8146, 0.8981], ["O", 0.565, 0.5408, 0.4736], ["O", 0.9753, 0.5392, 0.5831], ["Al", 0.1674, 0.5581, 0.8127], ["O", 0.2308, 0.039, 0.861], ["Al", 0.5405, 0.9792, 0.7685], ["O", 0.2298, 0.7472, 0.6988], ["O", 0.1228, 0.1361, 0.9756], ["Y", 0.9196, 0.9803, 0.5415]]}, "structure_after_r2scan": {"lattice_angstrom": [[11.106, 0.0, 0.0], [0.0, 11.106, 0.0], [0.0, 0.0, 31.392]], "sites_fractional": [["Si", 0.9862, 0.9813, 0.4431], ["Ge", 0.277, 0.2601, 0.4453], ["Si", 0.985, 0.4783, 0.4429], ["Ge", 0.2646, 0.7883, 0.4404], ["Si", 0.4944, 0.9743, 0.4442], ["Ge", 0.7579, 0.2879, 0.4455], ["Si", 0.4755, 0.4776, 0.4387], ["Ge", 0.7747, 0.7718, 0.4405], ["Si", 0.1239, 0.3681, 0.4014], ["Ge", 0.3969, 0.1266, 0.4004], ["Si", 0.1185, 0.8817, 0.3953], ["Ge", 0.3758, 0.631, 0.4004], ["Si", 0.618, 0.3793, 0.3951], ["Ge", 0.8732, 0.1287, 0.404], ["Si", 0.6234, 0.8702, 0.3976], ["Ge", 0.8862, 0.624, 0.3985], ["Si", 0.0012, 0.2473, 0.3558], ["Ge", 0.2529, 0.0082, 0.3547], ["Si", 0.0047, 0.7487, 0.3527], ["Ge", 0.2447, 0.5008, 0.356], ["Si", 0.5064, 0.2497, 0.3521], ["Ge", 0.7463, 0.0043, 0.3555], ["Si", 0.5029, 0.7473, 0.3536], ["Ge", 0.7486, 0.5061, 0.3537], ["Si", 0.1223, 0.125, 0.3096], ["Ge", 0.3778, 0.375, 0.3096], ["Si", 0.1223, 0.625, 0.3096], ["Ge", 0.3778, 0.875, 0.3096], ["Si", 0.6223, 0.125, 0.3096], ["Ge", 0.8778, 0.375, 0.3096], ["Si", 0.6223, 0.625, 0.3096], ["Ge", 0.8778, 0.875, 0.3096], ["Si", 0.0027, 0.0, 0.2653], ["Ge", 0.2472, 0.25, 0.2653], ["Si", 0.0027, 0.5, 0.2653], ["Ge", 0.2472, 0.75, 0.2653], ["Si", 0.5027, 0.0, 0.2653], ["Ge", 0.7472, 0.25, 0.2653], ["Si", 0.5027, 0.5, 0.2653], ["Ge", 0.7472, 0.75, 0.2653], ["Si", 0.1223, 0.375, 0.2211], ["Ge", 0.3778, 0.125, 0.2211], ["Si", 0.1223, 0.875, 0.2211], ["Ge", 0.3778, 0.625, 0.2211], ["Si", 0.6223, 0.375, 0.2211], ["Ge", 0.8778, 0.125, 0.2211], ["Si", 0.6223, 0.875, 0.2211], ["Ge", 0.8778, 0.625, 0.2211], ["Si", 0.0027, 0.25, 0.1769], ["Ge", 0.2472, 0.0, 0.1769], ["Si", 0.0027, 0.75, 0.1769], ["Ge", 0.2472, 0.5, 0.1769], ["Si", 0.5027, 0.25, 0.1769], ["Ge", 0.7472, 0.0, 0.1769], ["Si", 0.5027, 0.75, 0.1769], ["Ge", 0.7472, 0.5, 0.1769], ["Si", 0.1223, 0.125, 0.1327], ["Ge", 0.3778, 0.375, 0.1327], ["Si", 0.1223, 0.625, 0.1327], ["Ge", 0.3778, 0.875, 0.1327], ["Si", 0.6223, 0.125, 0.1327], ["Ge", 0.8778, 0.375, 0.1327], ["Si", 0.6223, 0.625, 0.1327], ["Ge", 0.8778, 0.875, 0.1327], ["Si", 0.0026, 0.0034, 0.0887], ["Ge", 0.2449, 0.248, 0.0872], ["Si", 0.0032, 0.4965, 0.0865], ["Ge", 0.2462, 0.7526, 0.0888], ["Si", 0.5009, 0.0012, 0.0867], ["Ge", 0.7497, 0.247, 0.0879], ["Si", 0.5021, 0.5015, 0.0918], ["Ge", 0.7485, 0.7454, 0.0855], ["Si", 0.1161, 0.3672, 0.0409], ["Ge", 0.376, 0.1257, 0.0412], ["Si", 0.1247, 0.8817, 0.0444], ["Ge", 0.3765, 0.6214, 0.0488], ["Si", 0.6147, 0.3728, 0.0486], ["Ge", 0.8823, 0.1261, 0.0422], ["Si", 0.6162, 0.8731, 0.0417], ["Ge", 0.8865, 0.6195, 0.0386], ["Si", 0.0155, 0.2283, 0.9932], ["Ge", 0.2295, 0.0202, 0.9951], ["Si", 0.9924, 0.7765, 0.0005], ["Ge", 0.2639, 0.4846, 0.0037], ["Si", 0.4754, 0.2803, 0.003], ["Ge", 0.7715, 0.9757, 0.0015], ["Si", 0.511, 0.7218, 0.0033], ["Ge", 0.7212, 0.5053, 0.0013], ["Y", 0.6981, 0.4307, 0.8209], ["O", 0.5366, 0.3934, 0.8822], ["O", 0.8857, 0.734, 0.6526], ["Al", 0.3871, 0.4242, 0.7643], ["Al", 0.0607, 0.0608, 0.857], ["O", 0.697, 0.2986, 0.4982], ["Al", 0.9436, 0.9808, 0.6613], ["Al", 0.318, 0.8012, 0.7429], ["O", 0.4339, 0.6843, 0.7451], ["Al", 0.1233, 0.8679, 0.7014], ["O", 0.0544, 0.027, 0.4858], ["Y", 0.336, 0.3691, 0.5427], ["O", 0.0849, 0.4429, 0.7746], ["O", 0.0751, 0.3297, 0.5904], ["Al", 0.5159, 0.7305, 0.6988], ["Y", 0.6338, 0.4771, 0.6149], ["O", 0.8816, 0.8894, 0.4631], ["O", 0.7286, 0.2551, 0.7009], ["Al", 0.805, 0.6473, 0.6895], ["O", 0.292, 0.8039, 0.799], ["O", 0.2675, 0.2039, 0.499], ["O", 0.4436, 0.7279, 0.9577], ["O", 0.6056, 0.0421, 0.7319], ["Al", 0.553, 0.9046, 0.8699], ["O", 0.7403, 0.6444, 0.6017], ["Y", 0.9752, 0.2789, 0.7814], ["O", 0.2857, 0.9627, 0.9463], ["O", 0.4868, 0.0565, 0.8811], ["Al", 0.7359, 0.6822, 0.5412], ["Al", 0.418, 0.4408, 0.8457], ["Y", 0.5748, 0.6139, 0.9142], ["O", 0.5628, 0.8643, 0.8113], ["O", 0.8887, 0.3792, 0.4623], ["O", 0.7516, 0.0282, 0.9498], ["Al", 0.6234, 0.1352, 0.8657], ["Al", 0.9986, 0.7571, 0.906], ["O", 0.212, 0.5184, 0.5541], ["O", 0.0952, 0.921, 0.6507], ["Y", 0.1093, 0.5203, 0.7139], ["O", 0.1911, 0.1074, 0.5862], ["O", 0.6839, 0.0206, 0.5691], ["O", 0.8782, 0.8592, 0.9878], ["Y", 0.092, 0.6722, 0.5301], ["Y", 0.8806, 0.3672, 0.5499], ["Al", 0.9135, 0.6643, 0.6027], ["Al", 0.5657, 0.2771, 0.6917], ["O", 0.8627, 0.8095, 0.7866], ["O", 0.4191, 0.071, 0.7851], ["O", 0.9816, 0.3578, 0.6995], ["O", 0.8076, 0.383, 0.7655], ["O", 0.7189, 0.718, 0.487], ["O", 0.3599, 0.0377, 0.6481], ["O", 0.5648, 0.1481, 0.6589], ["Y", 0.2178, 0.0843, 0.7849], ["O", 0.7531, 0.3291, 0.6002], ["O", 0.9417, 0.2822, 0.9528], ["O", 0.379, 0.3795, 0.9867], ["O", 0.8529, 0.0854, 0.7642], ["Al", 0.6159, 0.3297, 0.925], ["Al", 0.1466, 0.8113, 0.8208], ["O", 0.3989, 0.5826, 0.8769], ["Al", 0.6249, 0.4355, 0.5151], ["Al", 0.133, 0.8402, 0.6061], ["Al", 0.9423, 0.5198, 0.8654], ["O", 0.4521, 0.8883, 0.7205], ["O", 0.8837, 0.9487, 0.6096], ["O", 0.2274, 0.5557, 0.957], ["Al", 0.288, 0.1665, 0.6262], ["O", 0.2873, 0.8026, 0.6164], ["Al", 0.5036, 0.0143, 0.6807], ["O", 0.7439, 0.5168, 0.5366], ["O", 0.6717, 0.7325, 0.6943], ["O", 0.0959, 0.5137, 0.8626], ["O", 0.0827, 0.1851, 0.8252], ["Y", 0.7731, 0.7547, 0.8495], ["Al", 0.3316, 0.388, 0.6619], ["Y", 0.7512, 0.14, 0.6161], ["O", 0.4865, 0.2914, 0.7407], ["O", 0.5194, 0.4229, 0.5562], ["O", 0.566, 0.9952, 0.488], ["O", 0.7158, 0.2288, 0.8992], ["O", 0.4013, 0.8436, 0.8787], ["O", 0.7035, 0.9982, 0.8629], ["Al", 0.4007, 0.915, 0.6132], ["O", 0.2103, 0.7816, 0.4928], ["Al", 0.0493, 0.1771, 0.5954], ["Al", 0.0763, 0.2283, 0.6891], ["O", 0.3618, 0.916, 0.4575], ["O", 0.9992, 0.1404, 0.6499], ["Al", 0.8199, 0.9961, 0.9021], ["O", 0.2188, 0.5151, 0.6438], ["Al", 0.1173, 0.4815, 0.5971], ["O", 0.0385, 0.546, 0.4833], ["O", 0.4397, 0.6555, 0.6581], ["O", 0.7588, 0.498, 0.6779], ["Al", 0.5722, 0.9409, 0.541], ["Al", 0.929, 0.9462, 0.7693], ["Al", 0.7493, 0.1024, 0.722], ["O", 0.3735, 0.3889, 0.4621], ["O", 0.6407, 0.61, 0.8474], ["O", 0.9089, 0.8748, 0.8878], ["O", 0.7927, 0.0236, 0.6762], ["O", 0.6283, 0.7986, 0.5577], ["O", 0.0957, 0.1709, 0.7397], ["O", 0.2226, 0.9321, 0.7364], ["O", 0.9241, 0.6155, 0.7265], ["O", 0.0834, 0.6916, 0.6052], ["O", 0.9314, 0.1092, 0.8871], ["Al", 0.3395, 0.9858, 0.8937], ["Al", 0.9316, 0.6673, 0.7783], ["O", 0.6145, 0.2207, 0.8192], ["O", 0.0881, 0.6815, 0.7915], ["Y", 0.2356, 0.0007, 0.5203], ["O", 0.5468, 0.2366, 0.9614], ["O", 0.2225, 0.2542, 0.6691], ["O", 0.0655, 0.7522, 0.9563], ["O", 0.1298, 0.7702, 0.874], ["O", 0.0985, 0.8933, 0.556], ["O", 0.5144, 0.4787, 0.7972], ["Al", 0.482, 0.2155, 0.7902], ["O", 0.0541, 0.9478, 0.8089], ["O", 0.4178, 0.9572, 0.5599], ["O", 0.6258, 0.6349, 0.9893], ["O", 0.8948, 0.6409, 0.8972], ["O", 0.3048, 0.526, 0.8042], ["Al", 0.8766, 0.256, 0.9027], ["O", 0.6939, 0.4551, 0.9464], ["O", 0.3444, 0.3059, 0.6079], ["O", 0.8669, 0.58, 0.8184], ["O", 0.2996, 0.4423, 0.7172], ["O", 0.8911, 0.7446, 0.5517], ["O", 0.4981, 0.3942, 0.663], ["O", 0.8763, 0.3743, 0.8649], ["O", 0.3675, 0.3094, 0.8117], ["O", 0.9217, 0.156, 0.563], ["O", 0.5339, 0.8937, 0.6438], ["Al", 0.8211, 0.386, 0.7098], ["Al", 0.2874, 0.6686, 0.6496], ["Y", 0.7146, 0.8353, 0.6235], ["Y", 0.2775, 0.703, 0.919], ["Y", 0.4557, 0.6824, 0.8159], ["O", 0.9792, 0.9148, 0.7169], ["O", 0.637, 0.7955, 0.8978], ["O", 0.5586, 0.524, 0.4764], ["O", 0.9638, 0.5211, 0.5849], ["Al", 0.1508, 0.5353, 0.8129], ["O", 0.2146, 0.0233, 0.8623], ["Al", 0.5202, 0.9579, 0.7686], ["O", 0.2095, 0.7249, 0.6992], ["O", 0.1171, 0.1303, 0.9779], ["Y", 0.9067, 0.9571, 0.5411]]}, "definitions": "The barrier for holes is the channel's valence edge less the insulator's, and that for electrons is the insulator's conduction edge less the channel's. By our own rule, the glass's valence edge passes over one filled level for every 20 anions, which in oxides usually puts it 0.2 to 0.7 eV under the highest, and with nitrogen can put it further. Its conduction edge passes over up to as many empty levels that are spread over fewer than ten atoms.", "run_times": ["r²SCAN and HSE06 on the channel's crystal in our DFT code (8 atoms): 40 s on 16 vCPUs (AMD EPYC).", "melt, quench and vibrations of the glass with PET-MAD, 6 runs (115 atoms): 1,015 to 2,264 s each on 4 vCPUs (AMD EPYC, Intel Xeon).", "r²SCAN relaxation of the glass in our DFT code, 6 runs (115 atoms): 102 to 998 s each on 16 vCPUs (AMD EPYC, Intel Xeon).", "levels of the glass in our DFT code, once with HSE06 and twice with dielectric-dependent PBE0, 6 runs (115 atoms): 194 to 282 s each on 16 vCPUs (AMD EPYC, Intel Xeon).", "melt and quench of the insulator on the channel with PET-MAD, 10 runs (239 atoms): 1,036 to 1,343 s each on 16 vCPUs (AMD EPYC).", "r²SCAN relaxation of the stack in our DFT code, 10 runs (239 atoms): 140 to 410 s each on 16 vCPUs (AMD EPYC, Intel Xeon)."]}